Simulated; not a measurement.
{"formula": "Mg8RuIn2", "space_group": "Immm", "property": "orbital make-up of the electronic states", "method": {"name": "r²SCAN, with Löwdin's projections of the states", "program": "our DFT code", "known_error": "In our tests on 61 crystals, our DFT code and VASP agreed within 0.05 eV on a centre and 1 point on a share nine times in ten, but another choice of orbitals often changes a share by 10 to 60% of itself, and typically moves a centre by 0.1 eV, or by 0.3 for an early metal's d and 0.7 for a metal's p."}, "notes": ["Our DFT code projects the states on free atoms' orbitals, made orthogonal by Löwdin's method, and our own script averages over energy, so counts and shares are approximate.", "A shell's centre is the mean energy of the middle 80% of its filled states, over all its element's atoms, and its marks are the means around their 10% and 90% points. Its count includes its share of the bonds, so a formally empty shell has one too.", "Energies are from the Fermi level, and states are counted down to −12 eV, or −17 for In 5s and In 5p. A shell may have gaps between its marks, so its centre is a mean and needn't be a level. Weight in a distant band can pull a mark far out, and the centre too.", "Densities of states are of both spins, and are converged to about 5%, except beside narrow peaks and in dips. Those at the Fermi level are averaged over about 0.1 eV, so beside a steep edge they take in its tail.", "The rest of the states lies in shells that aren't named, such as most elements' outer s, or in no orbital, as between the atoms. Most metals' empty p shells aren't projected on, so their neighbours' counts and shares take in part of that weight.", "These states are calculated without spin–orbit coupling, which would split In 5p."], "structure": {"cell": {"a": 4.709, "b": 7.021, "c": 14.079}, "sites": [["Mg", "4g", 0, 0.2302, 0], ["Mg", "4i", 0, 0, 0.1722], ["Mg", "8l", 0, 0.2373, 0.3655], ["Ru", "2b", 0, 0.5, 0.5], ["In", "4j", 0.5, 0, 0.3167]], "relaxed_in": "r²SCAN", "starting_structure": "a calculated one from the Alexandria database"}, "values": {"filled_shells": {"Ru 4d": {"electrons_per_atom": 8.3, "centre_eV": -1.4, "lower_mark_eV": -2.5, "upper_mark_eV": -0.5}, "In 5s": {"electrons_per_atom": 1.7, "centre_eV": -5.71, "lower_mark_eV": -7.7, "upper_mark_eV": -2.1}, "In 5p": {"electrons_per_atom": 3.7, "centre_eV": -2.33, "lower_mark_eV": -4.8, "upper_mark_eV": -0.4}}, "states_at_the_fermi_level_per_eV_per_atom": 0.4, "mean_states_per_eV_per_atom_in_ranges_from_the_fermi_level": {"−1.5 to 0 eV": 0.61, "−0.3 to 0 eV": 0.46, "0 to 0.3 eV": 0.37, "0 to 1.5 eV": 0.3}, "shares_at_the_fermi_level_percent": {"In 5p": 40, "Ru 4d": 20, "In 5s": 2, "the rest": 39}, "states_at_the_fermi_level_per_eV_per_atom_of_its_element": {"Ru 4d": 0.87, "In 5s": 0.042, "In 5p": 0.87}}, "ground_state": {"method": "r²SCAN", "program": "our DFT code", "energy_above_hull_meV_per_atom": 38, "magnetic_order": "none"}, "notes_on_the_results": {"notes": ["Within 1.5 eV of the Fermi level the density of states, per eV and atom and averaged over about 0.1 eV, is highest (1.04) at the lower end of that range. Within 1.5 eV of the Fermi level it is lowest (0.26) at +1.20 eV.", "The remaining notes are on the crystal's structure and ground state.", "The crystal's relaxation began in space group C2/m with 11 atoms in the primitive cell, and ended within 0.03 Å of the higher symmetry of space group Immm."]}, "run_times": {"this_property": ["Our DFT code, r²SCAN single point with density of states (11 atoms, 384 k-points, 2,475-point k-mesh for the density of states): 53 s on 16 vCPUs (AMD EPYC)."]}}